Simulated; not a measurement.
{"material": "amorphous Zr₃₂B₂₉Ti₂₄Ni₁₅", "family": "amorphous metals", "design": {"base": "Zr", "second": "Ni", "second_percent": 15, "third": "Ti", "third_percent": 24, "fourth": "B", "fourth_percent": 29}, "nominal_atomic_percent": {"B": 29.0, "Ni": 15.0, "Ti": 24.0, "Zr": 32.0}, "method": "One cell of this glass, which learned potentials quenched from the melt and DFT then relaxed. One cell's values scatter about the glass's. So fast a quench leaves more disorder than a real glass has, and the composition may really crystallise or unmix. VASP then calculated the cells in r²SCAN at one k-point, without spin. A cell counts as relaxed if no force is over 0.15 eV/Å. For the moduli, our DFT code relaxed the atoms of this cell further, to a tolerance of 0.01 eV/Å, in r²SCAN at one k-point, at VASP's volume and with spin treated as in VASP. Atoms moved by up to 0.48 Å, so the moduli are of a slightly different structure from the other values'. Our DFT code then relaxed the atoms again under each of six strains, at ±1%. A cell gives no moduli if an atom then moves by over 0.15 Å. One k-point is coarse for a metal, so a finer mesh could move the moduli either way. The moduli are Voigt's averages, an upper bound. Neighbours are counted within the mean of their solid-angle shells (but within 0.4 Å of the sum of their covalent radii for a pair of B or P with B, Si, P or Ge), and their means are over the atoms. The mean bond length averages each kind of bond's median. The formation energy is from the elements' crystals and molecules, whose runs had their own cutoff and k-meshes, with no correction.", "check_against_measurements": {"summary": "Against measurements on amorphous metals, this method's mean error, and its root-mean-square error in a change, were: density 3% high and 9% (31 cases); Young's modulus 9% low and 17% (58 cases, and 2 with no value). Over amorphous materials of all sorts, they were 1% high and 2% for 50 bond lengths, and 1% high and 13% for 53 coordination numbers. No formation energy or thermal conductivity was compared. Magnetisations were compared almost only for alloys rich in Fe, Co and Ni. The spins start parallel, so a dilute alloy can keep a moment here and really be no ferromagnet, as Co₄₅Y₅₅ did, with 0.12 T. Moduli for which DFT relaxed the atoms under strain, as here, weren't compared with measurements. In those that were, a learned potential proposed how the atoms shift, which relaxes them less fully, and so gives stiffer values. So this record's method is probably further below measured moduli, on average, than that comparison shows.", "properties": {"density": {"bar": "missed, with an error in a change of 9%, against a bar of 5.5% and 80% for predicting no change", "least_change_taken_as_resolved": "10%"}, "Young's modulus": {"bar": "unchecked", "least_change_taken_as_resolved": "22%"}}}, "atoms_in_the_cell": {"B": 28, "Ni": 15, "Ti": 23, "Zr": 31}, "density_g_per_cm3": 5.941, "youngs_modulus_gpa": 106.712, "mean_coordination": 11.278, "mean_bond_length_angstrom": 2.724, "formation_energy_ev_per_atom": -0.316, "bulk_modulus_gpa": 133.069, "shear_modulus_gpa": 39.05, "failures": [], "structure_from_the_learned_potential": {"cubic_cell_side_angstrom": 11.27, "positions_angstrom": {"B": [[5.568, 3.678, 9.955], [3.315, 0.324, 10.851], [1.327, 4.699, 1.869], [0.204, 7.165, 7.507], [6.071, 0.793, 0.547], [2.756, 8.034, 9.681], [9.419, 0.831, 2.35], [3.746, 6.588, 9.739], [9.303, 8.566, 3.205], [0.385, 6.103, 2.211], [9.529, 4.277, 7.564], [4.127, 6.19, 8.064], [0.198, 8.744, 6.848], [10.615, 4.393, 8.953], [6.584, 0.943, 4.643], [0.949, 3.707, 9.059], [4.978, 11.259, 10.73], [6.639, 8.481, 9.652], [10.827, 11.212, 8.792], [3.046, 4.689, 1.703], [6.624, 2.411, 5.561], [9.992, 3.475, 6.001], [6.884, 4.477, 2.639], [7.309, 6.282, 6.868], [2.06, 0.57, 4.202], [7.89, 4.921, 7.618], [0.772, 9.048, 5.299], [2.311, 1.045, 0.788]], "Ni": [[5.476, 10.53, 4.532], [2.507, 3.792, 5.091], [5.825, 10.242, 9.099], [1.67, 11.064, 2.341], [6.175, 6.209, 3.273], [7.607, 7.543, 4.702], [7.546, 8.315, 2.158], [6.563, 2.68, 3.601], [4.713, 8.09, 8.428], [9.006, 10.16, 2.012], [10.627, 2.655, 10.32], [2.133, 2.71, 7.382], [3.341, 5.191, 6.6], [3.007, 8.701, 2.075], [8.177, 2.817, 7.124]], "Ti": [[4.496, 9.943, 6.593], [8.938, 1.046, 9.002], [0.789, 2.146, 5.249], [6.182, 6.107, 9.066], [2.769, 9.71, 4.378], [8.54, 1.375, 0.282], [3.43, 4.336, 9.182], [7.043, 10.033, 0.222], [1.241, 6.089, 9.235], [7.858, 10.007, 4.501], [4.773, 8.312, 11.001], [7.49, 7.098, 11.221], [10.78, 2.236, 7.708], [2.111, 9.799, 0.237], [8.782, 9.619, 9.534], [6.521, 3.01, 0.937], [4.847, 4.328, 3.731], [4.206, 2.359, 0.13], [8.712, 3.163, 2.213], [7.185, 0.575, 2.489], [1.915, 3.656, 11.223], [3.371, 10.113, 9.108], [6.504, 1.537, 9.732]], "Zr": [[5.676, 3.855, 7.314], [5.222, 8.442, 2.955], [5.048, 5.383, 0.665], [2.178, 6.69, 0.521], [8.966, 1.641, 4.782], [10.056, 8.013, 0.413], [8.157, 3.923, 9.784], [10.992, 4.4, 3.795], [0.076, 2.069, 1.718], [5.189, 6.809, 5.808], [4.298, 11.255, 2.033], [10.181, 7.429, 5.313], [8.852, 6.164, 2.561], [0.483, 9.007, 9.194], [7.932, 4.672, 5.088], [0.576, 4.877, 6.764], [4.105, 1.494, 5.309], [6.775, 0.461, 6.978], [9.755, 10.41, 6.815], [0.476, 8.373, 2.786], [4.117, 1.45, 8.567], [10.942, 10.819, 3.924], [1.544, 10.966, 6.764], [10.668, 4.958, 0.234], [7.152, 8.657, 7.224], [2.386, 7.826, 6.908], [10.712, 10.949, 0.217], [1.427, 1.173, 9.679], [2.523, 6.091, 3.656], [2.597, 2.622, 2.813], [9.38, 6.676, 8.538]]}}, "structure_relaxed_by_dft": {"cubic_cell_side_angstrom": 11.263, "positions_angstrom": {"B": [[5.619, 3.806, 10.029], [3.28, 0.366, 10.881], [1.33, 4.677, 1.866], [0.221, 7.189, 7.446], [6.063, 0.883, 0.527], [2.749, 8.033, 9.688], [9.302, 0.79, 2.385], [3.768, 6.595, 9.779], [9.172, 8.464, 3.149], [0.331, 6.075, 2.18], [9.513, 4.225, 7.557], [4.129, 6.2, 8.099], [0.273, 8.748, 6.756], [10.613, 4.352, 8.915], [6.635, 0.885, 4.73], [0.958, 3.687, 9.029], [4.959, 0.099, 10.714], [6.555, 8.55, 9.63], [10.771, 11.148, 8.684], [3.065, 4.679, 1.677], [6.682, 2.322, 5.677], [10.014, 3.427, 5.983], [7.031, 4.448, 2.838], [7.308, 6.279, 6.883], [2.114, 0.603, 4.165], [7.885, 4.901, 7.634], [0.793, 9.046, 5.204], [2.337, 1.185, 0.796]], "Ni": [[5.469, 10.489, 4.597], [2.559, 3.867, 5.072], [5.766, 10.296, 9.091], [1.609, 11.14, 2.262], [6.206, 6.193, 3.308], [7.716, 7.538, 4.719], [7.466, 8.202, 2.003], [6.512, 2.684, 3.738], [4.674, 8.1, 8.482], [8.9, 10.1, 2.03], [10.624, 2.638, 10.327], [2.106, 2.752, 7.399], [3.342, 5.151, 6.679], [3.031, 8.614, 2.054], [8.128, 2.766, 7.189]], "Ti": [[4.42, 9.96, 6.637], [8.941, 1.106, 8.974], [0.896, 2.182, 5.283], [6.186, 6.121, 9.061], [2.796, 9.714, 4.316], [8.484, 1.423, 0.274], [3.488, 4.359, 9.212], [7.046, 10.091, 0.169], [1.262, 6.063, 9.175], [7.848, 10.031, 4.453], [4.773, 8.313, 11.035], [7.578, 7.162, 11.059], [10.803, 2.219, 7.705], [2.027, 9.784, 0.323], [8.747, 9.603, 9.415], [6.526, 3.1, 1.03], [4.879, 4.353, 3.814], [4.237, 2.4, 0.158], [8.726, 3.086, 2.29], [7.056, 0.626, 2.534], [1.905, 3.636, 11.19], [3.343, 10.134, 9.193], [6.465, 1.637, 9.693]], "Zr": [[5.693, 3.844, 7.308], [5.231, 8.466, 3.015], [5.071, 5.493, 0.721], [2.16, 6.666, 0.484], [8.991, 1.572, 4.85], [10.073, 8.008, 0.357], [8.17, 3.968, 9.835], [11.002, 4.353, 3.8], [0.065, 2.054, 1.71], [5.192, 6.767, 5.811], [4.264, 11.243, 1.971], [10.251, 7.378, 5.246], [8.864, 6.092, 2.482], [0.492, 8.998, 9.125], [8.018, 4.665, 5.168], [0.544, 4.918, 6.728], [4.126, 1.465, 5.28], [6.774, 0.35, 7.036], [9.683, 10.277, 6.749], [0.435, 8.367, 2.775], [4.051, 1.437, 8.501], [10.99, 10.866, 3.892], [1.553, 10.955, 6.725], [10.709, 4.942, 0.187], [7.085, 8.597, 7.202], [2.423, 7.791, 6.847], [10.57, 10.868, 0.181], [1.34, 1.095, 9.691], [2.57, 6.114, 3.598], [2.602, 2.629, 2.814], [9.407, 6.615, 8.471]]}}, "run_times": ["tight r²SCAN relaxation in our DFT code, 6 runs (97 to 103 atoms): 33 to 93 s each on 16 vCPUs (AMD EPYC).", "r²SCAN relaxations in our DFT code at a strain of each sign, 23 runs (97 to 103 atoms): 62 to 271 s each on 16 vCPUs (AMD EPYC, Intel Xeon)."]}